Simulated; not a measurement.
{"series": "CH3CCHC(CH3)O* → CH3CCHCCH3* + O*, on the clean faces of conductors", "what_changes": "the face", "about": "These values are gathered from the members' own records, and the series may have further members that aren't given here. A pair of members is compared in the methods that have both. The methods disagree on it if two put it in opposite orders, each by more than any stated margin, and it's otherwise too close to tell if one is within that margin. Signs are counted likewise. A percentage is null where the mean size is within the margin. Agreement between methods doesn't show that they're right.", "quantities": [{"quantity": "the reaction's energy, in eV", "methods_and_checks": ["Plane-wave PAW DFT. rev-vdW-DF2 made the structures and vibrations, from starts that learned potentials proposed, and r²SCAN+rVV10, optB88-vdW and RPBE are single points on those structures. optB88-vdW is close kin to rev-vdW-DF2, so their agreement shows little, and RPBE has no dispersion, so it binds large fragments too weakly. A star marks what is adsorbed. Each fragment is alone in its cell on a clean face, where a film that grows is crowded and rough. Energies are electronic, with no zero-point energy unless they say so. Against 9 binding energies of H, O and small molecules on Ru, Rh and Ir, derived from measurements, the mean absolute error was 0.33 eV (29% of the mean size) in rev-vdW-DF2, 0.49 (43%) in r²SCAN+rVV10, 0.33 (29%) in optB88-vdW and 0.29 (25%) in RPBE. In rev-vdW-DF2, all of them were too strong. RPBE's error is mostly that of NH₃ and two alkanes, which it binds too weakly or not at all. In rev-vdW-DF2, 7 differences between them of over 0.2 eV (0.61 on average) were 25% off, and 100% had the right sign. So rev-vdW-DF2 missed our pass mark (0.2 eV and 25%, with differences under 50% off and 85% right in sign). Trends between faces are barely tested. No measured case had a halogen, a precursor or a large ligand, or was on Mo or a compound."], "members": [{"member": "Al₃Sc(111)", "rev-vdW-DF2": -1.7, "r²SCAN+rVV10": -1.81, "optB88-vdW": -1.76, "RPBE": -1.49}, {"member": "CoSi(100)", "rev-vdW-DF2": -0.05, "r²SCAN+rVV10": 0.0, "optB88-vdW": -0.13, "RPBE": -0.04}, {"member": "CoSi₂(110)", "rev-vdW-DF2": -1.58, "r²SCAN+rVV10": -1.7, "optB88-vdW": -1.62, "RPBE": -1.53}, {"member": "IrAl(110)", "rev-vdW-DF2": -0.52, "r²SCAN+rVV10": -0.55, "optB88-vdW": -0.64, "RPBE": -0.5}, {"member": "NiAl(100)", "rev-vdW-DF2": -1.27, "r²SCAN+rVV10": -1.32, "optB88-vdW": -1.42, "RPBE": -1.23}, {"member": "NiAl(110)", "rev-vdW-DF2": -0.31, "r²SCAN+rVV10": -0.49, "optB88-vdW": -0.38, "RPBE": -0.24}, {"member": "Ni₂Al₃(10-11)", "rev-vdW-DF2": -1.53, "r²SCAN+rVV10": -1.59, "optB88-vdW": -1.63, "RPBE": -1.37}, {"member": "RhAl(110)", "rev-vdW-DF2": -0.31, "r²SCAN+rVV10": -0.31, "optB88-vdW": -0.43, "RPBE": -0.26}, {"member": "RuAl(100)", "rev-vdW-DF2": -0.39, "r²SCAN+rVV10": -0.28, "optB88-vdW": -0.52, "RPBE": -0.37}, {"member": "θ-CuAl₂(001)", "rev-vdW-DF2": -1.26, "r²SCAN+rVV10": -1.27, "optB88-vdW": -1.4, "RPBE": -1.22}, {"member": "θ-CuAl₂(101)", "note": "CH3CCHC(CH3)O* moves an atom of the slab by 0.94 Å, so it doesn't simply lie on the face as that was cut. CH3CCHCCH3* moves an atom of the slab by 1.12 Å, so it doesn't simply lie on the face as that was cut.", "rev-vdW-DF2": -0.97, "r²SCAN+rVV10": -0.87, "optB88-vdW": -1.11, "RPBE": -1.07}], "agreement": {"margin": 0.05, "all methods but RPBE": {"on_each_member's_sign": {"agree": 10, "disagree": 0, "too_close_to_tell": 1}, "on_each_pair's_order": {"agree": 50, "disagree": 1, "too_close_to_tell": 4}}, "all methods": {"on_each_member's_sign": {"agree": 10, "disagree": 0, "too_close_to_tell": 1}, "on_each_pair's_order": {"agree": 49, "disagree": 1, "too_close_to_tell": 5}}, "r²SCAN+rVV10 against rev-vdW-DF2": {"on_each_member's_sign": {"agree": 10, "disagree": 0, "too_close_to_tell": 1}, "on_each_pair's_order": {"agree": 50, "disagree": 1, "too_close_to_tell": 4}, "mean_difference": -0.0273, "mean_absolute_difference_as_percent_of_the_mean_size": 8.3, "mean_absolute_difference_in_changes_between_members_as_percent_of_their_mean_size": 15.2}, "optB88-vdW against rev-vdW-DF2": {"on_each_member's_sign": {"agree": 10, "disagree": 0, "too_close_to_tell": 1}, "on_each_pair's_order": {"agree": 52, "disagree": 0, "too_close_to_tell": 3}, "mean_difference": -0.105, "mean_absolute_difference_as_percent_of_the_mean_size": 11.6, "mean_absolute_difference_in_changes_between_members_as_percent_of_their_mean_size": 6.2}, "RPBE against rev-vdW-DF2": {"on_each_member's_sign": {"agree": 10, "disagree": 0, "too_close_to_tell": 1}, "on_each_pair's_order": {"agree": 51, "disagree": 0, "too_close_to_tell": 4}, "mean_difference": 0.0518, "mean_absolute_difference_as_percent_of_the_mean_size": 7.8, "mean_absolute_difference_in_changes_between_members_as_percent_of_their_mean_size": 12.2}}}, {"quantity": "the barrier, as the rise from the reactants to the highest of them, the top and the products, in eV", "methods_and_checks": ["Plane-wave PAW DFT. rev-vdW-DF2 made the structures and vibrations, from starts that learned potentials proposed, and r²SCAN+rVV10, optB88-vdW and RPBE are single points on those structures. optB88-vdW is close kin to rev-vdW-DF2, so their agreement shows little, and RPBE has no dispersion, so it binds large fragments too weakly. A star marks what is adsorbed. Each fragment is alone in its cell on a clean face, where a film that grows is crowded and rough. Energies are electronic, with no zero-point energy unless they say so. Against 15 barriers of small molecules on Ru, Rh, Ir and NiAl, derived from measurements (three are those of functionals that match molecular beams, one of them RPBE), the mean absolute error was 0.41 eV (46% of the mean size) in rev-vdW-DF2, 0.50 (55%) in r²SCAN+rVV10, 0.35 (39%) in optB88-vdW and 0.16 (18%) in RPBE. On average rev-vdW-DF2 put the 7 from the gas 0.56 eV (77%) too low, the 5 splittings on the surface 0.29 eV (31%) too low and the 3 recombinations 0.28 eV (22%) too high. In rev-vdW-DF2, 29 differences between them of over 0.2 eV (0.87 on average) were 58% off, and 86% had the right sign. So rev-vdW-DF2 missed our pass mark (0.2 eV and 25%, with differences under 50% off and 85% right in sign). RPBE met it. Trends between faces are barely tested. No measured case had a halogen, a precursor or a large ligand, or was on Mo or a silicide."], "members": [{"member": "Al₃Sc(111)", "rev-vdW-DF2": 0.58, "r²SCAN+rVV10": 0.58, "optB88-vdW": 0.55, "RPBE": 0.68}, {"member": "CoSi(100)", "note": "The top has a moment, but r²SCAN+rVV10 would make the whole slab a magnet. So that method ran without spin, and its energy includes rev-vdW-DF2's change with spin, of -0.01 eV.", "rev-vdW-DF2": 0.56, "r²SCAN+rVV10": 0.6, "optB88-vdW": 0.51, "RPBE": 0.47}, {"member": "CoSi₂(110)", "rev-vdW-DF2": 0.62, "r²SCAN+rVV10": 0.69, "optB88-vdW": 0.64, "RPBE": 0.77}, {"member": "IrAl(110)", "rev-vdW-DF2": 0.48, "r²SCAN+rVV10": 0.54, "optB88-vdW": 0.41, "RPBE": 0.62}, {"member": "NiAl(100)", "rev-vdW-DF2": 0.45, "r²SCAN+rVV10": 0.5, "optB88-vdW": 0.33, "RPBE": 0.51}, {"member": "NiAl(110)", "rev-vdW-DF2": 0.4, "r²SCAN+rVV10": 0.35, "optB88-vdW": 0.37, "RPBE": 0.41}, {"member": "Ni₂Al₃(10-11)", "rev-vdW-DF2": 0.37, "r²SCAN+rVV10": 0.39, "optB88-vdW": 0.24, "RPBE": 0.42}, {"member": "RhAl(110)", "rev-vdW-DF2": 0.51, "r²SCAN+rVV10": 0.57, "optB88-vdW": 0.42, "RPBE": 0.69}, {"member": "RuAl(100)", "rev-vdW-DF2": 0.55, "r²SCAN+rVV10": 0.55, "optB88-vdW": 0.43, "RPBE": 0.61}, {"member": "θ-CuAl₂(001)", "rev-vdW-DF2": 0.32, "r²SCAN+rVV10": 0.38, "optB88-vdW": 0.19, "RPBE": 0.32}, {"member": "θ-CuAl₂(101)", "note": "CH3CCHC(CH3)O* moves an atom of the slab by 0.94 Å, so it doesn't simply lie on the face as that was cut. CH3CCHCCH3* moves an atom of the slab by 1.12 Å, so it doesn't simply lie on the face as that was cut. The top moves an atom of the slab by 0.85 Å, so it doesn't simply lie on the face as that was cut.", "rev-vdW-DF2": 0.63, "r²SCAN+rVV10": 0.79, "optB88-vdW": 0.58, "RPBE": 0.27}], "agreement": {"margin": 0.05, "all methods but RPBE": {"on_each_member's_sign": {"agree": 11, "disagree": 0}, "on_each_pair's_order": {"agree": 35, "disagree": 1, "too_close_to_tell": 19}}, "all methods": {"on_each_member's_sign": {"agree": 11, "disagree": 0}, "on_each_pair's_order": {"agree": 24, "disagree": 12, "too_close_to_tell": 19}}, "r²SCAN+rVV10 against rev-vdW-DF2": {"on_each_member's_sign": {"agree": 11, "disagree": 0}, "on_each_pair's_order": {"agree": 37, "disagree": 0, "too_close_to_tell": 18}, "mean_difference": 0.0427, "mean_absolute_difference_as_percent_of_the_mean_size": 10.4, "mean_absolute_difference_in_changes_between_members_as_percent_of_their_mean_size": 47.6}, "optB88-vdW against rev-vdW-DF2": {"on_each_member's_sign": {"agree": 11, "disagree": 0}, "on_each_pair's_order": {"agree": 39, "disagree": 0, "too_close_to_tell": 16}, "mean_difference": -0.0727, "mean_absolute_difference_as_percent_of_the_mean_size": 15.4, "mean_absolute_difference_in_changes_between_members_as_percent_of_their_mean_size": 47.3}, "RPBE against rev-vdW-DF2": {"on_each_member's_sign": {"agree": 11, "disagree": 0}, "on_each_pair's_order": {"agree": 29, "disagree": 8, "too_close_to_tell": 18}, "mean_difference": 0.0273, "mean_absolute_difference_as_percent_of_the_mean_size": 21.9, "mean_absolute_difference_in_changes_between_members_as_percent_of_their_mean_size": 126.3}}}]}